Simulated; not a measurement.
{"formula": "Al2SiO5", "space_group": "P-1", "property": "point defect", "of": {"defect": "N on O's site", "site": ["O", "2i", 0.2555, 0.501, 0.7249]}, "method": {"name": "r²SCAN supercell at one k-point, searched from several starting structures in PBEsol, relaxed in VASP, given its energies by single points in our DFT code, corrected for its size, and set against HSE06's band edges, with VASP's changes of energy in a larger supercell of 224 atoms", "program": "VASP 6.6.1 for the supercells' structures, with our DFT code for their energies, our DFT code for the band edges and the permittivity, and pydefect 0.10.1 for the correction", "known_error": "Twenty-four acceptors' levels were 0.26 eV from measured ones on average, and mostly too deep; formation energies were 0.5 eV off for Schottky and Frenkel pairs, nearly all in halides, and a like calculation of neutral oxygen vacancies was 0.8 eV off; those tests had no larger supercell, with which 21 acceptors' error fell from 0.22 to 0.16 eV. All those tests but the oxygen vacancies' had VASP's energies for the supercells, and not our DFT code's. The cells weren't relaxed again in our DFT code, which would usually change the energies only slightly. A capture's relaxation and emission peak are more sensitive to that."}, "notes": ["The remaining notes are on the crystal's structure and ground state.", "The gap in r²SCAN is typically 20 to 30% too narrow, by our tests."], "caution": "Some of these results are doubtful; see the notes after them.", "values": {"host_band_gap_eV": 7.7, "stable_charges": null, "transition_levels": [{"charges": "+3/+2", "above_valence_band_eV": 0.15, "below_conduction_band_eV": 7.54}, {"charges": "+2/+1", "above_valence_band_eV": null, "below_conduction_band_eV": null}, {"charges": "+1/0", "above_valence_band_eV": null, "below_conduction_band_eV": null}, {"charges": "0/-1", "above_valence_band_eV": 3.28, "below_conduction_band_eV": 4.42}], "formation_energy_with_fermi_level_at_valence_band_top_eV": {"+3": 0.39, "+2": 0.54, "+1": null, "0": 2.47, "-1": 5.75}, "formation_energy_with_fermi_level_in_mid_gap_eV": 1.9, "growth_for_these_energies": {"favours_the_defect": "most", "chemical_potentials_from_elements_at_0_K_eV": {"N": -1.03, "O": -3.71}, "in_equilibrium_with": ["N₂ gas at 1000 K and 1 bar", "solid Al₂O₃ from the Materials Project", "solid Si₂ON₂ from the Materials Project"]}, "unpaired_electrons": {"+3": 0, "+2": 1, "+1": 0, "0": 1, "-1": 0}, "capture_of_a_carrier": {"charge_before": 0, "captures": "electron", "zero_phonon_line_eV": 4.41, "relaxation_energy_eV": null, "mean_phonon_energy_meV": null, "huang_rhys_factor": null, "classical_barrier_to_nonradiative_capture_eV": null, "emission_peak_if_radiative_eV": null, "emission_width_at_300_K_eV": null}}, "structure": {"cell": {"a": 5.572, "b": 7.126, "c": 7.851, "alpha": 74, "beta": 89.98, "gamma": 78.88}, "sites": [["Al", "2i", 0.042, 0.3246, 0.296], ["Al", "2i", 0.1405, 0.9004, 0.3864], ["Al", "2i", 0.3357, 0.1115, 0.083], ["Al", "2i", 0.4504, 0.7028, 0.6988], ["Si", "2i", 0.2065, 0.7037, 0.065], ["Si", "2i", 0.3106, 0.2912, 0.6684], ["O", "2i", 0.0344, 0.2911, 0.0533], ["O", "2i", 0.0711, 0.2823, 0.5547], ["O", "2i", 0.1392, 0.8785, 0.6307], ["O", "2i", 0.1669, 0.8914, 0.1524], ["O", "2i", 0.2558, 0.4983, 0.2309], ["O", "2i", 0.2555, 0.501, 0.7249], ["O", "2i", 0.3192, 0.1223, 0.3151], ["O", "2i", 0.3711, 0.1094, 0.8532], ["O", "2i", 0.4352, 0.7167, 0.9354], ["O", "2i", 0.4549, 0.7249, 0.4546]], "relaxed_in": "r²SCAN", "starting_structure": "a measured one from the Crystallography Open Database"}, "ground_state": {"method": "r²SCAN", "program": "our DFT code", "energy_above_hull_meV_per_atom": 0, "magnetic_order": "none"}, "notes_on_the_results": {"notes": ["Charges from +3 to −1 were calculated, in a supercell of 96 atoms whose images lie 9.6 Å apart. There, at one mean-value k-point, away from Γ, VASP relaxed 88 defect structures with PBEsol, and then, with r²SCAN, the best at each charge that the defect held. A relaxation stops, often at its first step in the second functional, once it is predicted to gain under 4 meV more in the first or 8 meV in the second, and that gain is counted. One that runs out of steps may have up to 50 meV left. The size correction (after Kumagai and Oba) uses a static permittivity of 7.7 to 8.3 by axis. Each of three sites of O had its own search through the charges. The numbers here are for the site O6, on which the defect costs least in r²SCAN, to within 0.05 eV, at a charge of 0. Of the ten sites that O has, only three were calculated.", "Aligned by the mean electrostatic potential, HSE06's valence-band top lies 0.93 eV below r²SCAN's, and its conduction-band bottom 0.14 eV above r²SCAN's, whose gap is 6.63 eV with the supercell's settings. Unless it is said below, a deep level stays put while those edges move, so its depth changes by that edge's shift.", "The formation energies and levels are from single points in our DFT code with r²SCAN, at the same k-point, on the structures that VASP relaxed: the perfect cell's and the defect's at charges of +3, +2, +1, 0 and −1. The elements' energies are our DFT code's too, as the chemical potentials are. The structures, the spins, the orbitals that decide which states count, the changes in the larger supercell and the relaxation that follows a capture are VASP's. So are r²SCAN's own gap and band edges above, and the energy by which the perfect crystal traps a carrier, which therefore compares only roughly with the energies here. Any other structure's energy is VASP's, plus the two codes' difference at the nearest of those charges.", "With r²SCAN, VASP also relaxed the states that are stable or nearly so in a larger supercell, of 224 atoms whose images lie 13.2 Å apart, and corrected them likewise. That changed their energies by −0.16 eV at +3, −0.08 eV at +2, −0.02 eV at +1, 0.00 eV at 0 and +0.01 eV at −1. The results include those changes, while the structures, the relaxation that follows a capture and any other state's energy are the first cell's. Counting from the valence-band top, the first cell alone gave (+3/+2) at 0.07 eV; (+2/0) at 0.92 eV; (0/−1) at 3.27 eV. Not all of that is settled.", "At a charge of −1, it has 1 Si at 1.63 Å and 2 Al at 1.81 to 1.85 Å, where O had 1 Si at 1.65 Å and 2 Al at 1.85 to 1.93 Å. At a charge of 0, with one unpaired electron and 78% of the atoms' spin on one N, it has 1 Si at 1.71 Å and 2 Al at 1.89 to 1.94 Å, where O had 1 Si at 1.65 Å and 2 Al at 1.85 to 1.93 Å. At a charge of +2, with one unpaired electron and 68% of the atoms' spin on one N, it has 1 O at 1.43 Å, 1 Si at 1.85 Å and 1 Al at 1.98 Å, where O had 1 Si at 1.65 Å and 2 Al at 1.85 to 1.93 Å (of which 1 Al is now 2.84 Å away), and lies 0.8 Å off the site, and one O atom has moved 0.9 Å towards the defect's site. At a charge of +3, it has 2 O at 1.42 to 1.54 Å and 2 Al at 1.81 to 1.97 Å, where O had 1 Si at 1.65 Å and 2 Al at 1.85 to 1.93 Å (of which 1 Si is now 4.17 Å away), and lies 1.4 Å off the site, and one Si atom has moved 1.2 Å away from the defect's site.", "At a charge of 0 the defect can capture an electron from the conduction-band bottom, which frees 4.41 eV. The energy that the atoms then give to phonons is too sensitive to the small forces that were left on the initial structure, so it isn't given, and nor is what follows from it. Any error in HSE06's gap passes into these energies.", "That near the valence-band top, and at so high a charge, (+3/+2) may not lie in the gap at all, given the error of the correction for the cell's size.", "The levels on the other sites are only for information, and are from r²SCAN's energies in the first supercell, counted from HSE06's valence-band top. On O9 it costs 0.22 eV more in mid-gap, and has (+1/0) at 1.13 eV; (0/−1) at 3.44 eV. On O7 it costs 0.48 eV more in mid-gap, and has (+1/0) at 1.34 eV; (0/−1) at 3.12 eV.", "The closed shell at a charge of +1 came out unstable beside a stable open one, from whose structure it wasn't started. So a lower form or spin of it may have been missed, and its energy and levels aren't settled.", "These numbers aren't settled, and are only for information. The charges that came out stable are +3, +2, 0 and −1. With the Fermi level at the valence-band top, the formation energy came out at 1.86 eV at a charge of +1. Counted from the valence-band top, the runs put the level (+2/0) at 0.96 eV.", "N₂ and O₂ are taken as no richer than at 1000 K and 1 bar, and all else is at 0 K. With the Fermi level less than 1.95 eV below the conduction-band bottom its energy is below zero, so it would form until it had pushed the Fermi level back.", "The size correction reaches 1.9 eV in the first supercell, so the energy at a charge of +3 is less sure. The level (+3/+2) lies inside r²SCAN's own valence band, and would leave the gap if it moved with that edge to HSE06's. By this method, the last hole at a charge of +3 is bound hardly more deeply, if at all, than one that traps itself in the perfect crystal, which gains 0.80 eV with its self-interaction avoided. So it may belong or pass to the host, and that charge may not be stable. Its structure at a charge of +1 isn't described here, and may differ by bonds that are broken or made. Only the nearest neighbours are listed, so longer bonds may be left out. An element's sites are numbered in the order in which the structure lists them. HSE06 often makes so wide a gap too narrow, by a few tenths of an eV or, in the widest, by over 2 eV, so levels may lie further from one edge or both than is given, and one just inside the true gap may be missed. The edges' error also passes into the formation energies of charged states, and of those with a shallow or localised carrier."]}, "run_times": {"this_property": ["Our DFT code, r²SCAN single point (32 atoms, 36 k-points): 6 s on 16 vCPUs (AMD EPYC).", "Our DFT code, HSE06 single point with band energies (32 atoms, 24 k-points, bands at 5 k-points): 2.2 min on 16 vCPUs (AMD EPYC).", "Our DFT code, r²SCAN single point with band energies (32 atoms, 72 k-points, bands at 4 k-points): 13 s on 16 vCPUs (AMD EPYC).", "Our DFT code, r²SCAN DFPT Γ-point phonons, permittivity and Born charges with their ground state (32 atoms, 36 k-points, further k-points of its own for the field's response): 88 s on 16 vCPUs (AMD EPYC).", "pydefect, finite-size charge corrections, 92 runs: 2 to 3 s each on 4 vCPUs, summing to 3.5 min.", "Our DFT code, r²SCAN single point, 6 runs (96 atoms, 1 k-point): from 46 s to 2.0 min (spin-polarised) on 4 vCPUs (Intel Xeon), summing to 7.6 min.", "Its runs, timed or not, include those on the perfect crystal, and any on an element, but not those behind its hull of competing phases."]}}